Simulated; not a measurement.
{"formula": "La2Y2Ag", "space_group": "I4/mmm", "property": "a calculation that gave no result", "of": {"calculation": "magnetocrystalline anisotropy", "settings": {"functional": "r2SCAN", "self-consistent": false}}, "method": {"name": "magnetocrystalline anisotropy, for the crystal as relaxed in r²SCAN", "program": "dft"}, "notes": ["The remaining notes are on the crystal's structure and ground state.", "r²SCAN can give a metal moments that are too large, or that the real one lacks, and can choose the wrong order."], "structure": {"cell": {"a": 3.692, "c": 22.902}, "sites": [["La", "4e", 0, 0, 0.1918], ["Y", "4e", 0, 0, 0.4227], ["Ag", "2a", 0, 0, 0]], "relaxed_in": "r²SCAN", "starting_structure": "a calculated one from the Alexandria database"}, "ground_state": {"method": "r²SCAN", "program": "dft", "energy_above_hull_meV_per_atom": 11, "magnetic_order": "ferromagnetic"}, "notes_on_the_results": {"notes": ["The anisotropy is not settled, since the spins' response to spin–orbit coupling could not be solved."]}, "run_times": {"this_calculation": ["r²SCAN single point with force-theorem magnetic anisotropy, stopped by an error (5 atoms, 288 k-points, spin-polarised): 23 s on 16 vCPUs (AMD EPYC)."]}}